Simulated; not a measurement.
{"formula": "BaPdAuZn", "space_group": "R3m", "property": "Bader charges", "method": {"name": "r²SCAN, with Bader's analysis of the density", "program": "our DFT code", "known_error": "In our tests on over 100 crystals, our DFT code's and VASP's mean charges of an element differed by 0.01 e in the median, and by about 0.3 e at most, in perchlorates, where our DFT code's match a calculation with all the electrons."}, "notes": ["A Bader charge is not an oxidation state: in a salt it's usually smaller, and in an alloy it also counts how the atoms share the space.", "Our own script averages the atoms' charges, and gives any maximum of the density on a bond between two like atoms of a non-metal or metalloid to those atoms.", "Electrons between the atoms, as in an electride, count as an atom's unless the density has a maximum there.", "The values leave out spin–orbit coupling."], "structure": {"cell": {"a": 4.495, "c": 16.758}, "sites": [["Ba", "3a", 0, 0, 0], ["Pd", "3a", 0, 0, 0.1976], ["Au", "3a", 0, 0, 0.8004], ["Zn", "3a", 0, 0, 0.5081]], "relaxed_in": "r²SCAN", "starting_structure": "a calculated one from the Alexandria database"}, "values": {"mean_charges_e": {"Ba": 1.29, "Pd": -0.7, "Au": -0.88, "Zn": 0.29}, "mean_basin_volumes_Å3": {"Ba": 28.4, "Pd": 24.4, "Au": 27.9, "Zn": 17.1}}, "ground_state": {"method": "r²SCAN", "program": "our DFT code", "energy_above_hull_meV_per_atom": 70, "magnetic_order": "none"}, "run_times": {"this_property": ["Our DFT code, r²SCAN single point with Bader charges (4 atoms, 2,560 k-points): 34 s on 4 vCPUs (AMD EPYC)."]}}